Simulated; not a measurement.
{"material": "MgPSe₃ on BiOBr", "family": "stacked monolayers of unlike semiconductors", "design": {"first": "BiOBr", "second": "MgPSe3"}, "what": "The band offsets of one monolayer on another. The barrier for an electron is the second sheet's conduction edge less the first's, and for a hole the first's valence edge less the second's. Where a sheet's two faces are of different elements, the one named last faces the other sheet. A polar sheet's free structure may be given either way up. No sheet's stability was tested. Structures are Cartesian, in Å.", "method": "Each free sheet is relaxed in r²SCAN+rVV10 within its structure type, after a rough relaxation in PBEsol. Its band edges against the vacuum are HSE06's, with r²SCAN's shift by spin–orbit coupling. A slightly strained common cell, relaxed in r²SCAN+rVV10, adds the dipole that joining makes. It stands for a twisted or incommensurate stack, on which the spacing and binding depend. The sheets' mixing of states and screening of each other are left out, as are excitons, and an alloy is one ordered cell. All is in VASP, without spin polarisation.", "check_against_measurements": {"summary": "No barrier for electrons was scored against a measurement in this family. Five between dichalcogenides of Mo, W or Pt were missed by 0.07 eV on average (Baranowski 2017, Li 2021, Catanzaro 2023, Zhao 2024, Zhang 2025). The one that was found for another sheet, from MoS₂ into BN, is converted from two measurements for holes that disagree (Xing 2020, Huberich 2026), and the calculation is 1.3 eV under their mean. The barrier for holes failed its check, mostly through doubtful measurements that it missed by up to 2.8 eV, as from WSe₂ into SnS₂ (Zribi 2019). It was 0.4 to 0.5 eV too small into BN from three dichalcogenides (Ulstrup 2019, Sushko 2020, Magorrian 2022), and 0.4 too large from MoSe₂ into PbI₂ (Xiao 2020). From WS₂ into GaS it is 0.97 eV, against 0.58 for stoichiometric GaS and 0.92 for a sulphur-poor film (Lu 2021). The least change below is a guess from those misses. No binding energy was checked.", "properties": {"barrier for electrons": {"bar": "unchecked", "least_change_taken_as_resolved": "0.6 eV"}}, "failed": {"barrier for holes": "an error in a change of 1.12 eV, against a bar of 0.35 and 1.07 for predicting no change, mostly through three doubtful measurements among nine"}}, "first": {"name": "BiOBr", "formula": "BiOBr", "structure_type": "square, like PbFCl", "edges_against_the_facing_vacuum_eV": {"r2SCAN": {"valence": -7.564, "conduction": -4.671}, "HSE06": {"valence": -7.965, "conduction": -4.554}, "HSE06_with_spin_orbit_shift": {"valence": -7.905, "conduction": -4.822}}, "edges_in_this_cell's_zone": ["0.43 Å⁻¹ from Γ", "Γ"], "gap_eV": 3.083, "least_direct_gap_eV": 3.576, "vacuum_rise_from_far_to_facing_side_eV": 0.0, "before_relaxing": {"symbols": ["Br", "Bi", "O", "O", "Bi", "Br"], "cell": [[3.876, 0.0, 0.0], [0.0, 3.876, 0.0], [0.0, 0.0, 19.5568]], "positions": [[0.0, 1.938, 7.0], [1.938, 0.0, 8.57], [0.0, 0.0, 9.7784], [1.938, 1.938, 9.7784], [0.0, 1.938, 10.9868], [1.938, 0.0, 12.5568]]}, "relaxed": {"symbols": ["Br", "Bi", "O", "O", "Bi", "Br"], "cell": [[3.898325, 0.0, 0.0], [0.0, 3.898325, 0.0], [0.0, 0.0, 19.696938]], "positions": [[0.0, 1.949162, 7.0], [1.949162, 0.0, 8.593389], [0.0, 0.0, 9.848469], [1.949162, 1.949162, 9.848469], [0.0, 1.949162, 11.103549], [1.949162, 0.0, 12.696938]]}}, "second": {"name": "MgPSe3", "formula": "MgPSe3", "structure_type": "a honeycomb of cations around pairs of P, like FePS₃", "edges_against_the_facing_vacuum_eV": {"r2SCAN": {"valence": -6.243, "conduction": -3.747}, "HSE06": {"valence": -6.587, "conduction": -3.539}, "HSE06_with_spin_orbit_shift": {"valence": -6.573, "conduction": -3.535}}, "edges_in_this_cell's_zone": ["K", "K"], "gap_eV": 3.039, "least_direct_gap_eV": 3.039, "vacuum_rise_from_far_to_facing_side_eV": -0.0, "before_relaxing": {"symbols": ["Mg", "Mg", "Se", "Se", "Se", "Se", "Se", "Se", "P", "P"], "cell": [[6.404, 0.0, 0.0], [-3.202, 5.546027, 0.0], [0.0, 0.0, 17.430287]], "positions": [[0.0, 0.0, 8.74005], [3.202, 1.848676, 8.690238], [1.034246, 1.860877, 7.0], [-1.07331, 1.883431, 10.430287], [-2.107556, 3.719905, 7.0], [-1.034246, 5.533825, 10.430287], [1.07331, 5.511272, 7.0], [2.107556, 3.674797, 10.430287], [0.0, 3.697351, 7.608513], [0.0, 3.697351, 9.821775]]}, "relaxed": {"symbols": ["Mg", "Mg", "Se", "Se", "Se", "Se", "Se", "Se", "P", "P"], "cell": [[6.390194, -0.0, 0.0], [-3.195097, 5.53407, 0.0], [0.0, 0.0, 17.432024]], "positions": [[0.0, 0.0, 8.762135], [3.195097, 1.84469, 8.66989], [1.029954, 1.853547, 7.0], [5.315292, 1.879497, 10.432025], [-2.104855, 3.715331, 7.0], [2.165143, -0.008857, 10.432025], [1.074901, 5.499263, 7.0], [2.104855, 3.663429, 10.432025], [0.0, 3.68938, 7.608555], [0.0, 3.68938, 9.82347]]}}, "alignment": "type II, with electrons in BiOBr and holes in MgPSe₃, 1.72 eV apart", "barriers_from_first_into_second_eV": {"electron": 1.318, "hole": -1.362}, "stack": {"principal_strains": [[-0.0082, -0.0264], [0.0287, 0.0084]], "spacing_A": 3.518, "rigid_binding_meV_per_A2": 11.13, "rise_of_second_sheet_by_the_dipole_eV": 0.031, "before_relaxing": {"symbols": ["Br", "Bi", "O", "O", "Bi", "Br", "Br", "Bi", "O", "O", "Bi", "Br", "Br", "Bi", "O", "O", "Bi", "Br", "Br", "Bi", "O", "O", "Bi", "Br", "Br", "Bi", "O", "O", "Bi", "Br", "Br", "Bi", "O", "O", "Bi", "Br", "Br", "Bi", "O", "O", "Bi", "Br", "Br", "Bi", "O", "O", "Bi", "Br", "Br", "Bi", "O", "O", "Bi", "Br", "Br", "Bi", "O", "O", "Bi", "Br", "Br", "Bi", "O", "O", "Bi", "Br", "Br", "Bi", "O", "O", "Bi", "Br", "Br", "Bi", "O", "O", "Bi", "Br", "Br", "Bi", "O", "O", "Bi", "Br", "Br", "Bi", "O", "O", "Bi", "Br", "Mg", "Mg", "Se", "Se", "Se", "Se", "Se", "Se", "P", "P", "Mg", "Mg", "Se", "Se", "Se", "Se", "Se", "Se", "P", "P", "Mg", "Mg", "Se", "Se", "Se", "Se", "Se", "Se", "P", "P", "Mg", "Mg", "Se", "Se", "Se", "Se", "Se", "Se", "P", "P", "Mg", "Mg", "Se", "Se", "Se", "Se", "Se", "Se", "P", "P", "Mg", "Mg", "Se", "Se", "Se", "Se", "Se", "Se", "P", "P"], "cell": [[11.385872, 0.0, 0.0], [0.0, 19.33177, 0.0], [0.0, 0.0, 26.440963]], "positions": [[1.897645, 15.465416, 7.0], [0.0, 13.532239, 8.593389], [0.0, 15.465416, 9.848469], [1.897645, 13.532239, 9.848469], [1.897645, 15.465416, 11.103549], [0.0, 13.532239, 12.696938], [5.692936, 15.465416, 7.0], [3.795291, 13.532239, 8.593389], [3.795291, 15.465416, 9.848469], [5.692936, 13.532239, 9.848469], [5.692936, 15.465416, 11.103549], [3.795291, 13.532239, 12.696938], [9.488227, 15.465416, 7.0], [7.590582, 13.532239, 8.593389], [7.590582, 15.465416, 9.848469], [9.488227, 13.532239, 9.848469], [9.488227, 15.465416, 11.103549], [7.590582, 13.532239, 12.696938], [1.897645, 11.599062, 7.0], [0.0, 9.665885, 8.593389], [0.0, 11.599062, 9.848469], [1.897645, 9.665885, 9.848469], [1.897645, 11.599062, 11.103549], [0.0, 9.665885, 12.696938], [5.692936, 11.599062, 7.0], [3.795291, 9.665885, 8.593389], [3.795291, 11.599062, 9.848469], [5.692936, 9.665885, 9.848469], [5.692936, 11.599062, 11.103549], [3.795291, 9.665885, 12.696938], [9.488227, 11.599062, 7.0], [7.590582, 9.665885, 8.593389], [7.590582, 11.599062, 9.848469], [9.488227, 9.665885, 9.848469], [9.488227, 11.599062, 11.103549], [7.590582, 9.665885, 12.696938], [1.897645, 7.732708, 7.0], [0.0, 5.799531, 8.593389], [0.0, 7.732708, 9.848469], [1.897645, 5.799531, 9.848469], [1.897645, 7.732708, 11.103549], [0.0, 5.799531, 12.696938], [5.692936, 7.732708, 7.0], [3.795291, 5.799531, 8.593389], [3.795291, 7.732708, 9.848469], [5.692936, 5.799531, 9.848469], [5.692936, 7.732708, 11.103549], [3.795291, 5.799531, 12.696938], [9.488227, 7.732708, 7.0], [7.590582, 5.799531, 8.593389], [7.590582, 7.732708, 9.848469], [9.488227, 5.799531, 9.848469], [9.488227, 7.732708, 11.103549], [7.590582, 5.799531, 12.696938], [1.897645, 3.866354, 7.0], [0.0, 1.933177, 8.593389], [0.0, 3.866354, 9.848469], [1.897645, 1.933177, 9.848469], [1.897645, 3.866354, 11.103549], [0.0, 1.933177, 12.696938], [5.692936, 3.866354, 7.0], [3.795291, 1.933177, 8.593389], [3.795291, 3.866354, 9.848469], [5.692936, 1.933177, 9.848469], [5.692936, 3.866354, 11.103549], [3.795291, 1.933177, 12.696938], [9.488227, 3.866354, 7.0], [7.590582, 1.933177, 8.593389], [7.590582, 3.866354, 9.848469], [9.488226, 1.933177, 9.848469], [9.488227, 3.866354, 11.103549], [7.590582, 1.933177, 12.696938], [1.897645, 0.0, 7.0], [0.0, 17.398593, 8.593389], [0.0, 0.0, 9.848469], [1.897645, 17.398593, 9.848469], [1.897645, 0.0, 11.103549], [0.0, 17.398593, 12.696938], [5.692936, 0.0, 7.0], [3.795291, 17.398593, 8.593389], [3.795291, 0.0, 9.848469], [5.692936, 17.398593, 9.848469], [5.692936, 0.0, 11.103549], [3.795291, 17.398593, 12.696938], [9.488226, 0.0, 7.0], [7.590582, 17.398593, 8.593389], [7.590582, 0.0, 9.848469], [9.488227, 17.398593, 9.848469], [9.488226, 0.0, 11.103549], [7.590582, 17.398593, 12.696938], [6.002937, 16.279808, 17.678828], [4.105291, 13.057846, 17.771073], [6.038743, 14.141785, 19.440963], [2.234342, 11.958438, 16.008938], [9.789116, 14.09646, 19.440963], [4.069485, 15.195869, 16.008938], [7.873887, 10.935293, 19.440963], [6.012047, 12.019233, 16.008938], [7.900582, 13.057846, 18.832408], [7.900582, 13.057846, 16.617493], [0.31, 13.057846, 17.678828], [9.798227, 9.835885, 17.771073], [0.345807, 10.919824, 19.440963], [7.927278, 8.736477, 16.008938], [4.09618, 10.874498, 19.440963], [9.762421, 11.973907, 16.008938], [2.180951, 7.713332, 19.440963], [0.319111, 8.797272, 16.008938], [2.207646, 9.835885, 18.832408], [2.207646, 9.835885, 16.617493], [6.002936, 9.835885, 17.678828], [4.105291, 6.613923, 17.771073], [6.038743, 7.697862, 19.440963], [2.234341, 5.514515, 16.008938], [9.789116, 7.652536, 19.440963], [4.069485, 8.751946, 16.008938], [7.873887, 4.49137, 19.440963], [6.012047, 5.57531, 16.008938], [7.900582, 6.613923, 18.832408], [7.900582, 6.613923, 16.617493], [0.31, 6.613923, 17.678828], [9.798227, 3.391962, 17.771073], [0.345807, 4.475901, 19.440963], [7.927277, 2.292554, 16.008938], [4.09618, 4.430575, 19.440963], [9.762421, 5.529984, 16.008938], [2.18095, 1.269409, 19.440963], [0.319111, 2.353348, 16.008938], [2.207645, 3.391962, 18.832408], [2.207645, 3.391962, 16.617493], [6.002936, 3.391962, 17.678828], [4.105291, 0.17, 17.771073], [6.038743, 1.253939, 19.440963], [2.234342, 18.402361, 16.008938], [9.789116, 1.208613, 19.440963], [4.069484, 2.308023, 16.008938], [7.873887, 17.379217, 19.440963], [6.012048, 18.463156, 16.008938], [7.900582, 0.17, 18.832408], [7.900582, 0.17, 16.617493], [0.31, 0.17, 17.678828], [9.798227, 16.279808, 17.771073], [0.345807, 17.363747, 19.440963], [7.927278, 15.1804, 16.008938], [4.09618, 17.318421, 19.440963], [9.762421, 18.417831, 16.008938], [2.180951, 14.157255, 19.440963], [0.319111, 15.241195, 16.008938], [2.207646, 16.279808, 18.832408], [2.207646, 16.279808, 16.617493]]}, "relaxed": {"symbols": ["Br", "Bi", "O", "O", "Bi", "Br", "Br", "Bi", "O", "O", "Bi", "Br", "Br", "Bi", "O", "O", "Bi", "Br", "Br", "Bi", "O", "O", "Bi", "Br", "Br", "Bi", "O", "O", "Bi", "Br", "Br", "Bi", "O", "O", "Bi", "Br", "Br", "Bi", "O", "O", "Bi", "Br", "Br", "Bi", "O", "O", "Bi", "Br", "Br", "Bi", "O", "O", "Bi", "Br", "Br", "Bi", "O", "O", "Bi", "Br", "Br", "Bi", "O", "O", "Bi", "Br", "Br", "Bi", "O", "O", "Bi", "Br", "Br", "Bi", "O", "O", "Bi", "Br", "Br", "Bi", "O", "O", "Bi", "Br", "Br", "Bi", "O", "O", "Bi", "Br", "Mg", "Mg", "Se", "Se", "Se", "Se", "Se", "Se", "P", "P", "Mg", "Mg", "Se", "Se", "Se", "Se", "Se", "Se", "P", "P", "Mg", "Mg", "Se", "Se", "Se", "Se", "Se", "Se", "P", "P", "Mg", "Mg", "Se", "Se", "Se", "Se", "Se", "Se", "P", "P", "Mg", "Mg", "Se", "Se", "Se", "Se", "Se", "Se", "P", "P", "Mg", "Mg", "Se", "Se", "Se", "Se", "Se", "Se", "P", "P"], "cell": [[11.385872, 0.0, 0.0], [0.0, 19.33177, 0.0], [0.0, 0.0, 26.727551]], "positions": [[1.901044, 15.465803, 7.000481], [0.002371, 13.532119, 8.6256], [0.003067, 15.465862, 9.893278], [1.900492, 13.53418, 9.915728], [1.89947, 15.464505, 11.183527], [0.002425, 13.528339, 12.808396], [5.695967, 15.465771, 7.000471], [3.79819, 13.532245, 8.625485], [3.797936, 15.465789, 9.893127], [5.695881, 13.533798, 9.915524], [5.694337, 15.465896, 11.183488], [3.799097, 13.526977, 12.806748], [9.491332, 15.465837, 7.000282], [7.593331, 13.532396, 8.625793], [7.593471, 15.465718, 9.893353], [9.49122, 13.533977, 9.915478], [9.490634, 15.465748, 11.18413], [7.594358, 13.52595, 12.803673], [1.900205, 11.599204, 7.00012], [0.002534, 9.668272, 8.625801], [0.002363, 11.600616, 9.88821], [1.89999, 9.665069, 9.914855], [1.901263, 11.600988, 11.182938], [11.382748, 9.679159, 12.786715], [5.69553, 11.599015, 7.0], [3.797943, 9.668218, 8.625151], [3.797007, 11.600469, 9.888374], [5.695085, 9.664954, 9.913177], [5.69646, 11.600495, 11.182691], [3.79287, 9.679845, 12.786696], [9.491092, 11.599073, 7.00007], [7.593318, 9.668066, 8.625344], [7.592725, 11.600253, 9.888293], [9.490599, 9.665163, 9.914316], [9.492205, 11.600317, 11.183325], [7.588694, 9.680673, 12.790079], [1.900416, 7.731588, 7.000746], [0.002385, 5.800676, 8.622789], [0.003017, 7.731579, 9.891997], [1.901155, 5.800057, 9.915674], [1.899793, 7.732998, 11.180104], [0.009205, 5.800236, 12.810389], [5.695742, 7.731538, 7.000847], [3.798272, 5.80058, 8.622575], [3.797573, 7.731938, 9.891385], [5.696435, 5.800488, 9.915189], [5.695376, 7.732527, 11.179664], [3.806891, 5.802139, 12.807929], [9.491324, 7.731676, 7.000877], [7.593465, 5.800518, 8.623106], [7.593387, 7.732345, 9.892001], [9.492031, 5.800254, 9.915246], [9.490528, 7.732877, 11.180579], [7.601445, 5.804243, 12.804292], [1.90079, 3.867277, 7.001101], [0.002595, 1.931828, 8.624594], [0.002583, 3.868326, 9.890282], [1.89951, 1.933329, 9.914122], [1.900053, 3.868318, 11.177923], [11.37905, 1.923176, 12.777284], [5.695829, 3.867247, 7.001279], [3.797772, 1.931688, 8.624804], [3.79761, 3.868417, 9.890041], [5.69495, 1.933338, 9.913647], [5.695021, 3.867442, 11.178054], [3.791925, 1.924248, 12.773922], [9.491295, 3.867323, 7.001028], [7.59347, 1.93177, 8.625121], [7.593006, 3.868665, 9.889848], [9.490729, 1.933353, 9.913875], [9.4917, 3.867613, 11.178715], [7.58525, 1.925, 12.772827], [1.900373, 0.000102, 7.000244], [0.002575, 17.396973, 8.624113], [0.002112, 19.32966, 9.887541], [1.90081, 17.396628, 9.915763], [1.900542, 19.328748, 11.180169], [0.005788, 17.3973, 12.812103], [5.695516, 0.000153, 7.000574], [3.797824, 17.397272, 8.624383], [3.797368, 19.329656, 9.888615], [5.696046, 17.396476, 9.915346], [5.696541, 19.329061, 11.180425], [3.803201, 17.395836, 12.809853], [9.490782, 0.000129, 7.000491], [7.593467, 17.397213, 8.624705], [7.592684, 19.329615, 9.888761], [9.491902, 17.396452, 9.915191], [9.49209, 19.328963, 11.180792], [7.597747, 17.394109, 12.809979], [5.985843, 16.262152, 17.974909], [4.081022, 13.054426, 18.051332], [6.069241, 14.124051, 19.711286], [2.226665, 11.937917, 16.291434], [9.752515, 14.085438, 19.713093], [4.037982, 15.210458, 16.311137], [7.875342, 10.945577, 19.714302], [6.043213, 12.029805, 16.29996], [7.898722, 13.055824, 19.112382], [7.900178, 13.058858, 16.894326], [0.298132, 13.066511, 17.974086], [9.779392, 9.844418, 18.051787], [0.377887, 10.910717, 19.708247], [7.925756, 8.722263, 16.316245], [4.060286, 10.873007, 19.713217], [9.72986, 11.985737, 16.295566], [2.180383, 7.723628, 19.721869], [0.357685, 8.7869, 16.333302], [2.208681, 9.83392, 19.119807], [2.209401, 9.826724, 16.908382], [5.99329, 9.845152, 17.977134], [4.084372, 6.595871, 18.058982], [6.069845, 7.687208, 19.711197], [2.225178, 5.502778, 16.314575], [9.754623, 7.645806, 19.710771], [4.044342, 8.745369, 16.340047], [7.872419, 4.501614, 19.721414], [6.037886, 5.585239, 16.316614], [7.899382, 6.614233, 19.124084], [7.896537, 6.611004, 16.912213], [0.292892, 6.594178, 17.978319], [9.776342, 3.390264, 18.05824], [0.374011, 4.462483, 19.721965], [7.928157, 2.293988, 16.345522], [4.061212, 4.425665, 19.727551], [9.725378, 5.538177, 16.308802], [2.182101, 1.279826, 19.722678], [0.359574, 2.367788, 16.335193], [2.207061, 3.394875, 19.133178], [2.211253, 3.396753, 16.92446], [5.988179, 3.405098, 17.979896], [4.08542, 0.185243, 18.056726], [6.071834, 1.238314, 19.71504], [2.224639, 18.40386, 16.308852], [9.754117, 1.198296, 19.715727], [4.04735, 2.327561, 16.344498], [7.87303, 17.384497, 19.713799], [6.041194, 18.480657, 16.306361], [7.900541, 0.166129, 19.119364], [7.898401, 0.168595, 16.90737], [0.301037, 0.179033, 17.978315], [9.77736, 16.262319, 18.055518], [0.374964, 17.352115, 19.707737], [7.926112, 15.177503, 16.307835], [4.062348, 17.313444, 19.710384], [9.728453, 18.433054, 16.301467], [2.179872, 14.168771, 19.712153], [0.359074, 15.251614, 16.303729], [2.207515, 16.284602, 19.117717], [2.207108, 16.287829, 16.90335]]}}, "run_times": ["r²SCAN+rVV10 relaxation of a free sheet in VASP, on 8×8 k-points (6 atoms): 520 s on 16 vCPUs (AMD EPYC).", "r²SCAN and HSE06 bands of a free sheet in VASP, on 12×12 k-points (6 atoms): 623 s on 16 vCPUs (Intel Xeon).", "r²SCAN bands of a free sheet with spin–orbit coupling in VASP, on 24×24 k-points (6 atoms): 733 s on 16 vCPUs (AMD EPYC).", "r²SCAN+rVV10 relaxation of a free sheet in VASP, on 5×5 k-points (10 atoms): 981 s on 16 vCPUs (AMD EPYC).", "r²SCAN and HSE06 bands of a free sheet in VASP, on 6×6 k-points (10 atoms): 376 s on 60 vCPUs (AMD EPYC).", "r²SCAN bands of a free sheet with spin–orbit coupling in VASP, on 6×6 k-points (10 atoms): 113 s on 60 vCPUs (AMD EPYC).", "r²SCAN+rVV10 search for the stack's spacing in VASP, on 2×2 k-points (150 atoms): 7,800 s on 60 vCPUs (AMD EPYC).", "r²SCAN+rVV10 relaxation of the stack in VASP, on 2×2 k-points, 2 runs (150 atoms): 3,286 to 6,762 s each on 60 vCPUs (AMD EPYC).", "r²SCAN+rVV10 energy and dipole of the stack in VASP, on 2×2 k-points (150 atoms): 1,489 s on 60 vCPUs (AMD EPYC).", "r²SCAN+rVV10 energy and dipole of the stack's lower sheet in VASP, on 2×2 k-points (90 atoms): 1,804 s on 60 vCPUs (Intel Xeon).", "r²SCAN+rVV10 energy and dipole of the stack's upper sheet in VASP, on 2×2 k-points (60 atoms): 891 s on 60 vCPUs (Intel Xeon)."]}